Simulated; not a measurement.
{"formula": "Yb2CdO2(SO4)", "space_group": "P-1", "property": "relaxed structure and formation energy", "method": {"name": "r²SCAN", "program": "dft", "known_error": "On oxides and halides in our tests, it missed measured formation enthalpies by 0.07 eV per atom and volumes by 1% on average. Its competing phases and elements may have used any of our builds. Put on one zero, their energies agreed within 0.13 meV per atom in nine of ten, but about one magnetic run in fifty ended in another state."}, "notes": ["The values with spin–orbit coupling rest on a further run, with no atom moved and the spins started along c. All the others leave it out.", "The hull is built from a list of measured and predicted phases of these elements, in the same method. Most of those were relaxed by a learned potential and then loosely by DFT, which in a few left the potential's cell as it was.", "A label such as Yb1 counts that element's sites, in the structure's order.", "Our list of phases has no other structure of this formula, so none was compared.", "r²SCAN binds trivalent Yb too weakly, by about 0.6 eV for each Yb atom beyond its usual error, and divalent YbCl₂ by 0.4, in our tests against measurement. It also puts Yb's filled 4f levels too high, which narrows the gap of a compound of divalent Yb or closes it.", "r²SCAN can give a metal moments that are too large, or that the real one lacks, and can choose the wrong order."], "caution": "Some of these results are doubtful; see the notes after them.", "structure": {"cell": {"a": 6.77, "b": 6.608, "c": 7.735, "alpha": 106.41, "beta": 116.66, "gamma": 90.99}, "sites": [["Yb", "2i", 0.1487, 0.2974, 0.0399], ["Yb", "2i", 0.3602, 0.7553, 0.5056], ["Cd", "2i", 0.4299, 0.7523, 0.0382], ["S", "2i", 0.1321, 0.2089, 0.4143], ["O", "2i", 0.012, 0.914, 0.8037], ["O", "2i", 0.0036, 0.2713, 0.5229], ["O", "2i", 0.1939, 0.6548, 0.1613], ["O", "2i", 0.2628, 0.3971, 0.4183], ["O", "2i", 0.3103, 0.0932, 0.5187], ["O", "2i", 0.4451, 0.1287, 0.1626]], "relaxed_in": "r²SCAN", "before_relaxation": {"source": "a calculated one from the Open Quantum Materials Database", "space_group": "P-1", "cell": {"a": 6.744, "b": 6.889, "c": 7.03, "alpha": 105.45, "beta": 116.26, "gamma": 93.26}, "sites": [["Yb", "2i", 0.1872, 0.3509, 0.0407], ["Yb", "2i", 0.2887, 0.7792, 0.4987], ["Cd", "2i", 0.356, 0.8331, 0.0249], ["S", "2i", 0.1795, 0.2568, 0.4959], ["O", "2i", 0.0459, 0.8762, 0.6717], ["O", "2i", 0.1695, 0.3557, 0.7058], ["O", "2i", 0.1799, 0.6799, 0.135], ["O", "2i", 0.2361, 0.4179, 0.4132], ["O", "2i", 0.3547, 0.1286, 0.535], ["O", "2i", 0.4563, 0.1755, 0.1531]]}}, "values": {"formation_energy_eV_per_atom": -2.249, "energy_above_hull_meV_per_atom": 215, "cohesive_energy_eV_per_atom": 4.76, "band_gap_eV": 0.0, "states_at_fermi_level_per_eV_per_atom": 0.88, "unenhanced_sommerfeld_coefficient_mJ_per_K2_per_mol_of_atoms": 2.07, "density_g_per_cm3": 6.66, "volume_Å3_per_atom": 14.62, "magnetic_order": "ferromagnetic", "kind_of_order_is_decided_in_this_method": false, "net_moment_μB_per_formula_unit": 1.0, "formation_energy_with_spin_orbit_eV_per_atom": -2.257, "band_gap_with_spin_orbit_eV": 0.0, "states_at_fermi_level_with_spin_orbit_per_eV_per_atom": 0.93, "dimensions_of_bonding": 3, "is_polar": false, "nearest_neighbours_Å": {"S–O": 1.45, "Yb–O": 2.17, "Cd–O": 2.36}, "neighbours": {"Yb1": "6 O at 2.23 to 2.59 Å and 1 Cd at 3.17 Å", "Yb2": "7 O at 2.17 to 2.64 Å", "Cd": "5 O (3 at 2.36 to 2.38 and 2 at 2.90 to 3.01 Å) and 1 Yb at 3.17 Å", "S": "4 O (1 at 1.45, 2 at 1.48 and 1 at 1.50 Å)", "O1": "1 S at 1.48 Å and 2 Yb at 2.53 and 2.59 Å", "O2": "1 S at 1.45 Å and 1 Yb at 2.37 Å", "O3": "3 Yb (1 at 2.23, 1 at 2.24 and 1 at 2.26 Å) and 1 Cd at 2.36 Å", "O4": "1 S at 1.50 Å and 3 Yb (1 at 2.27, 1 at 2.54 and 1 at 2.64 Å)", "O5": "1 S at 1.48 Å, 2 Yb at 2.24 and 2.53 Å and 1 Cd at 2.90 Å", "O6": "2 Yb at 2.17 and 2.27 Å and 2 Cd at 2.36 and 2.38 Å"}, "shortest_distances_of_other_pairs_Å": {"Yb–Yb": 3.41, "Cd–Cd": 3.44}, "lowest_mixture_of_other_formulas": [{"formula": "Yb2O2(SO4)", "space_group": "C2/c", "share_of_atoms": 0.675, "formation_energy_eV_per_atom": -2.669, "structure_is_by_analogy": true}, {"formula": "CdO", "space_group": "Fm-3m", "share_of_atoms": 0.15, "formation_energy_eV_per_atom": -1.257, "structure_is_from": "the Materials Project"}, {"formula": "Yb2O3", "space_group": "Ia-3", "share_of_atoms": 0.125, "formation_energy_eV_per_atom": -3.469, "structure_is_from": "the Materials Project"}, {"formula": "CdS", "space_group": "P6_3mc", "share_of_atoms": 0.05, "formation_energy_eV_per_atom": -0.81, "structure_is_from": "the Materials Project"}], "energy_above_that_mixture_meV_per_atom": 215}, "notes_on_the_results": {"notes": ["DFT reaches this structure both by itself and after a learned potential has taken the relaxation's first steps. No distortion of lower symmetry was looked for, except any that an order of spins or orbitals brings, so the crystal may be unstable against one.", "The states at the Fermi level are averaged over about 0.1 eV. Its bands overlap so little that this average may be what gives it most of them, so they and the Sommerfeld coefficient are only rough.", "The crystal's relaxation moved far from the starting structure.", "Through its 6 O, Yb1 shares edges with 4 Yb, 2 Cd and 1 S, and corners with 1 Yb (Yb–O–Yb 125°), 2 Cd and 1 S. Through its 7 O, Yb2 shares edges with 4 Yb, 2 Cd and 1 S, and corners with 1 Yb, 1 Cd and 3 S. Through its 5 O, Cd shares edges with 4 Yb and 1 Cd, and corners with 3 Yb and 2 S. Through its 4 O, S shares edges with 2 Yb, and corners with 4 Yb and 2 Cd.", "The formation energy is relative to fcc Yb, hcp Cd, orthorhombic S₈ and O₂ molecules.", "The magnetic order is undecided, since the lowest states are too close to rank with confidence.", "Any gap is under 0.05 eV, as the valence and conduction bands touch or nearly do.", "With an open 4f shell on Yb, the crystal may really have a gap: in our tests r²SCAN left none in NaYbS₂, to which HSE06 gave 2.2 eV."]}, "run_times": {"relaxation_and_ground_state": ["The learned potential PET-MAD, first guess at the structure, which DFT may not use (20 atoms): 13 s on 4 vCPUs (Intel Xeon).", "r²SCAN single point, 51 runs: from 14 s (20 atoms, 72 k-points, light settings) to 4.6 min (20 atoms, 336 k-points, spin-polarised) on 16 vCPUs, summing to 34 min.", "r²SCAN relaxation, 4 runs (20 atoms, spin-polarised): from 21 s (4×4×4 k-mesh, 2 steps) to 4.6 min (4×4×4 k-mesh, 18 steps) on 16 vCPUs (Intel Xeon), summing to 10 min.", "r²SCAN single point with band energies, 2 runs (20 atoms, 336 k-points, spin-polarised): 1.9 min (bands at 14 k-points) and 3.3 min (bands at 404 k-points) on 16 vCPUs (Intel Xeon).", "r²SCAN single point with density of states (20 atoms, 72 k-points, 576-point k-mesh for the density of states, spin-polarised): 70 s on 16 vCPUs (Intel Xeon).", "r²SCAN+SOC single point with density of states (20 atoms, 72 k-points, 576-point k-mesh for the density of states): 27 min on 16 vCPUs (Intel Xeon).", "Together these used 21 vCPU-hours."]}}